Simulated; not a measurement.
{"formula": "PdGe12Si16P3", "space_group": "P1", "property": "electric field gradients and quadrupole couplings", "method": {"name": "r²SCAN", "program": "dft", "known_error": "In our tests on 74 crystals, none a known magnet or with a U, 83 quadrupole couplings lay typically 10% from the measured ones, but small ones can be far off, and in four salts with nearly degenerate d orbitals Fe's Mössbauer splittings were mostly 1.6 to 3 times too large."}, "notes": ["The gradients are for atoms at rest. Vzz is the tensor's principal value of largest size. A coupling is the size of eQVzz/h, for the isotope's tabulated quadrupole moment Q (Stone, IAEA, INDC(NDS)-0833, 2021). A site's number counts its element's sites in the structure's order.", "The gradients are those of the magnetic state, whose order, uneven filling of the orbitals or slight distortion can give a site a gradient or an asymmetry that the structure's symmetry forbids. Where it makes a site's atoms differ, the largest is given. An NQR line leaves out the hyperfine field of that order, which would split it."], "caution": "Some of these results are doubtful; see the notes after them.", "structure": {"cell": {"a": 6.756, "b": 10.237, "c": 10.321, "alpha": 81.17, "beta": 71.14, "gamma": 83.39}, "sites": [["Pd", "1a", -0.0039, 0.0034, -0.0024], ["Ge", "1a", 0.0154, 0.5137, 0.5043], ["Ge", "1a", 0.0213, 0.3914, 0.8912], ["Ge", "1a", 0.0252, 0.1283, 0.6362], ["Ge", "1a", 0.1322, 0.1986, 0.031], ["Ge", "1a", 0.1407, 0.0884, 0.3955], ["Ge", "1a", 0.1439, 0.3397, 0.6541], ["Ge", "1a", 0.5094, 0.7021, 0.4438], ["Ge", "1a", 0.5099, 0.199, 0.959], ["Ge", "1a", 0.5192, 0.5778, 0.8224], ["Ge", "1a", 0.638, 0.1462, 0.7189], ["Ge", "1a", 0.6455, 0.2771, 0.3357], ["Ge", "1a", 0.6454, 0.6548, 0.2041], ["Si", "1a", 0.0191, 0.7681, 0.7538], ["Si", "1a", 0.0185, 0.8842, 0.3744], ["Si", "1a", 0.0244, 0.2665, 0.2532], ["Si", "1a", 0.0226, 0.6442, 0.1298], ["Si", "1a", 0.132, 0.7189, 0.5249], ["Si", "1a", 0.133, 0.8498, 0.1422], ["Si", "1a", 0.1419, 0.6, 0.8991], ["Si", "1a", 0.1402, 0.4686, 0.2695], ["Si", "1a", 0.4982, 0.8323, 0.0729], ["Si", "1a", 0.5079, 0.9476, 0.6889], ["Si", "1a", 0.5104, 0.4504, 0.1933], ["Si", "1a", 0.5186, 0.3238, 0.5745], ["Si", "1a", 0.6403, 0.5283, 0.5862], ["Si", "1a", 0.6443, 0.7876, 0.8363], ["Si", "1a", 0.6473, 0.4026, 0.9651], ["Si", "1a", 0.6452, 0.9058, 0.4547], ["P", "1a", 0.149, 0.9566, 0.7739], ["P", "1a", 0.516, 0.07, 0.3137], ["P", "1a", 0.6415, 0.0196, 0.0914]], "relaxed_in": "r²SCAN", "starting_structure": "a calculated one from the Open Quantum Materials Database"}, "values": {"sites": {"Pd": {"Vzz_1e21_V_per_m2": null}, "Ge1": {"Vzz_1e21_V_per_m2": 2.71, "asymmetry": 0.22, "Vzz_axis": "towards a neighbouring Ge", "isotope": "73Ge", "quadrupole_coupling_size_MHz": 12.9, "highest_NQR_line_MHz": 2.13}, "Ge2": {"Vzz_1e21_V_per_m2": 2.87, "asymmetry": 0.19, "Vzz_axis": "towards a neighbouring Ge", "isotope": "73Ge", "quadrupole_coupling_size_MHz": 13.6, "highest_NQR_line_MHz": 2.26}, "Ge3": {"Vzz_1e21_V_per_m2": 3.73, "asymmetry": 0.62, "Vzz_axis": "towards a neighbouring P", "isotope": "73Ge", "quadrupole_coupling_size_MHz": 17.7, "highest_NQR_line_MHz": 2.85}, "Ge4": {"Vzz_1e21_V_per_m2": -7.66, "asymmetry": 0.56, "Vzz_axis": "at 47° to its shortest bond (to Si)", "isotope": "73Ge", "quadrupole_coupling_size_MHz": 36.3, "highest_NQR_line_MHz": 5.89}, "Ge5": {"Vzz_1e21_V_per_m2": 12.1, "asymmetry": 0.23, "Vzz_axis": "towards a neighbouring P", "isotope": "73Ge", "quadrupole_coupling_size_MHz": 57.1, "highest_NQR_line_MHz": 9.48}, "Ge6": {"Vzz_1e21_V_per_m2": 2.61, "asymmetry": 0.92, "Vzz_axis": "at 84° to its shortest bond (to Si)", "isotope": "73Ge", "quadrupole_coupling_size_MHz": 12.4, "highest_NQR_line_MHz": 1.91}, "Ge7": {"Vzz_1e21_V_per_m2": -1.13, "asymmetry": 0.96, "Vzz_axis": "at 31° to its shortest bond (to Si)", "isotope": "73Ge", "quadrupole_coupling_size_MHz": 5.34, "highest_NQR_line_MHz": 0.819}, "Ge8": {"Vzz_1e21_V_per_m2": 8.49, "asymmetry": 0.86, "Vzz_axis": "at 16° to its shortest bond (to P)", "isotope": "73Ge", "quadrupole_coupling_size_MHz": 40.2, "highest_NQR_line_MHz": 6.29}, "Ge9": {"Vzz_1e21_V_per_m2": 1.78, "asymmetry": 0.63, "Vzz_axis": "at 84° to its shortest bond (to Si)", "isotope": "73Ge", "quadrupole_coupling_size_MHz": 8.42, "highest_NQR_line_MHz": 1.36}, "Ge10": {"Vzz_1e21_V_per_m2": 3.01, "asymmetry": 0.58, "Vzz_axis": "towards a neighbouring Ge", "isotope": "73Ge", "quadrupole_coupling_size_MHz": 14.3, "highest_NQR_line_MHz": 2.31}, "Ge11": {"Vzz_1e21_V_per_m2": 13.9, "asymmetry": 0.12, "Vzz_axis": "towards a neighbouring P", "isotope": "73Ge", "quadrupole_coupling_size_MHz": 65.8, "highest_NQR_line_MHz": 11.0}, "Ge12": {"Vzz_1e21_V_per_m2": 2.86, "asymmetry": 0.53, "Vzz_axis": "towards a neighbouring Ge", "isotope": "73Ge", "quadrupole_coupling_size_MHz": 13.5, "highest_NQR_line_MHz": 2.2}, "Si1": {"Vzz_1e21_V_per_m2": 2.06, "asymmetry": 0.45}, "Si2": {"Vzz_1e21_V_per_m2": -2.21, "asymmetry": 0.64}, "Si3": {"Vzz_1e21_V_per_m2": -2.47, "asymmetry": 0.8}, "Si4": {"Vzz_1e21_V_per_m2": -1.45, "asymmetry": 0.89}, "Si5": {"Vzz_1e21_V_per_m2": 1.12, "asymmetry": 0.92}, "Si6": {"Vzz_1e21_V_per_m2": -1.25, "asymmetry": 0.3}, "Si7": {"Vzz_1e21_V_per_m2": -1.03, "asymmetry": 0.74}, "Si8": {"Vzz_1e21_V_per_m2": 0.84, "asymmetry": 0.66}, "Si9": {"Vzz_1e21_V_per_m2": -2.83, "asymmetry": 0.82}, "Si10": {"Vzz_1e21_V_per_m2": 1.6, "asymmetry": 0.67}, "Si11": {"Vzz_1e21_V_per_m2": 1.66, "asymmetry": 0.87}, "Si12": {"Vzz_1e21_V_per_m2": 1.37, "asymmetry": 0.67}, "Si13": {"Vzz_1e21_V_per_m2": -0.5, "asymmetry": 0.67}, "Si14": {"Vzz_1e21_V_per_m2": 0.8, "asymmetry": 0.39}, "Si15": {"Vzz_1e21_V_per_m2": -0.9, "asymmetry": 0.66}, "Si16": {"Vzz_1e21_V_per_m2": 3.76, "asymmetry": 0.2}, "P1": {"Vzz_1e21_V_per_m2": -6.45, "asymmetry": 0.21}, "P2": {"Vzz_1e21_V_per_m2": 2.7, "asymmetry": 0.39}, "P3": {"Vzz_1e21_V_per_m2": -9.13, "asymmetry": 0.95}}}, "ground_state": {"method": "r²SCAN", "program": "dft", "energy_above_hull_meV_per_atom": 82, "magnetic_order": "ferromagnetic", "kind_of_order_is_decided_in_this_method": false}, "notes_on_the_results": {"notes": ["In 10²¹ V/m², Vzz comes out as +14.0 (asymmetry 0.33) at Pd. That isn't given as a value, since it's what is left of large parts that cancel, on which our codes have disagreed.", "By Löwdin's projections, Ge11's p orbital along the axis of Vzz holds 0.75 electrons, and the two across it 0.96 each on average; Ge5's p orbital along the axis of Vzz holds 0.77 electrons, and the two across it 0.96 each on average; Ge8's p orbital along the axis of Vzz holds 0.78 electrons, and the two across it 0.93 each on average. These counts move charge from anions to cations, so they compare only between sites with like neighbours, and to about 0.03 electron. In our tests such counts followed large changes of a gradient, but not always those of about 10%.", "At Si1, Si2, Si3, Si4, Si5, Si6, Si7, Si8, Si9, Si10, Si11, Si12, Si13, Si14, Si15, Si16, P1, P2 and P3, a coarser mesh of k-points may change the gradient by up to a quarter, or by 0.04 × 10²¹ V/m² where it is small.", "Where the asymmetry is near 1, Vzz's sign and axis say little.", "The remaining notes are on the crystal's structure and ground state.", "The magnetic order is undecided, since no order with opposed spins was tried. DFT often gives a metal weak moments that the real one lacks, so this one's may not be real."]}, "run_times": {"this_property": ["r²SCAN single point with electric field gradients, 2 runs (32 atoms, spin-polarised): 2.7 min (96 k-points) and 9.7 min (192 k-points) on 16 vCPUs (AMD EPYC).", "r²SCAN single point (32 atoms, 168 k-points, spin-polarised): 6.0 min on 16 vCPUs (AMD EPYC).", "Together these used 4.9 vCPU-hours."]}}